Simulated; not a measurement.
{"formula": "CsF", "space_group": "Fm-3m", "property": "an insulator's onset of absorption, refractive index and limiting solar efficiency", "method": {"name": "an absorption spectrum, starting from the crystal as relaxed in r²SCAN", "program": "dft", "settings": {"gap": "G0W0", "wavelength": 589, "thickness": 500}, "run_in": "r²SCAN", "by_quantity": ["optical gap: r²SCAN with independent particles and G₀W₀'s gap, where absorption reaches 1 per μm; by direct transitions alone, 0.68 eV above the indirect gap", "band gap: G₀W₀ from r²SCAN", "birefringence: r²SCAN with independent particles and G₀W₀'s gap, at 589 nm; in size", "birefringence: r²SCAN with independent particles and G₀W₀'s gap, at long wavelengths; in size", "electronic permittivity: r²SCAN with independent particles and G₀W₀'s gap", "refractive index: r²SCAN with independent particles and G₀W₀'s gap, at 589 nm", "refractive index: r²SCAN with independent particles and G₀W₀'s gap, at long wavelengths"], "in_general": "Direct transitions are summed as independent particles, usually on r²SCAN's bands, and all are moved by one shift, to the chosen method's least direct gap. Excitons, local fields, phonons and spin–orbit coupling are left out. Abbe numbers are typically a quarter too high, and absorption near the edge is often only half the measured. The DFT code gives the shifted dielectric function and the gap's transitions, from few k-points, since it interpolates by k·p theory. Our own scripts work out the absorption, indices, Kane energy and a film's limiting efficiency under NREL's ASTM G173 spectrum.", "caveats": ["A shift to G₀W₀'s gap, with no excitons to draw the absorption back down, tends to make the index and its dispersion too low, most where the gap is wide."]}, "notes": ["A shift to G₀W₀'s gap, with no excitons to draw the absorption back down, tends to make the index and its dispersion too low, most where the gap is wide. Our tests of the index and the Abbe number were with HSE06's gap."], "structure": {"cell": {"a": 6.012}, "sites": [["Cs", "4a", 0, 0, 0], ["F", "4b", 0.5, 0.5, 0.5]], "relaxed_in": "r²SCAN", "starting_structure": "a measured one from the Crystallography Open Database"}, "values": {"photon_energy_at_which_absorption_reaches_1_per_μm_in_eV": "9.73 (by direct transitions alone, 0.68 eV above the indirect gap)", "height_of_the_onset_of_absorption_above_the_band_gap_in_eV": 0.68, "Kane_energy_of_the_transition_across_the_least_direct_gap_in_eV": 0.0, "spread_of_the_onset_of_absorption_between_polarisations_in_eV": 0, "absorption_coefficient_at_589_nm_in_per_μm": 0, "limiting_solar_efficiency_of_a_film_500_nm_thick_in_%": 0, "refractive_index_at_589_nm": 1.47, "refractive_index_at_589_nm_if_that_lies_below_the_direct_gap": 1.47, "long-wave_refractive_index_by_independent_particles": 1.47, "electronic_permittivity_by_independent_particles": 2.15, "birefringence_at_589_nm": 0, "birefringence_at_589_nm_if_that_lies_below_the_direct_gap": 0, "long-wave_birefringence_by_independent_particles": 0, "Abbe_number": 105.3, "band_gap_by_G₀W₀_to_which_the_spectrum_is_moved_in_eV": 9.06}, "notes_on_the_results": {"notes": ["Optical spectrum by independent particles, in the DFT code with r²SCAN, without excitons, local fields, phonons or spin–orbit coupling. Every transition is moved up by 3.23 eV, which makes the least direct gap the same as in G₀W₀ from r²SCAN, 9.45 eV. The band gap in G₀W₀ from r²SCAN is 9.06 eV, and without phonons nothing is absorbed between the two.", "The transition across r²SCAN's least direct gap, at X, is forbidden or nearly so: its Kane energy 2|p|²/m is under 0.01 eV. The first one at that point whose mean Kane energy is 1 eV or more lies 2.24 eV higher.", "Averaged over polarisations, absorption reaches 1 per μm (10⁴ cm⁻¹) at 9.73 eV, which is 0.68 eV above the band gap of 9.06 eV, and 10 per μm at 10.32 eV. At 589 nm (2.10 eV) there is none.", "Up to 16 eV, the mean ε₂ has peaks of 1.0 at 11.1 eV, 1.6 at 12.1 eV, 2.3 at 13.5 eV and 5.5 at 15.8 eV.", "With the ions held, the mean permittivity is 2.15 in the static limit, for a long-wave index of 1.47. At 589 nm the refractive index is 1.47. The index rises by 0.0045 from 656 to 486 nm, for an Abbe number of 105.3.", "So wide a gap takes little sunlight: a film 500 nm thick would have a limiting efficiency of 0.0%."]}, "run_times": {"this_calculation": ["G₀W₀@r²SCAN quasiparticle energies with their ground state, 6 runs (2 atoms): from 3 s (2×2×2 k-mesh, 131 bands, 100 eV screening cutoff) to 5.7 min (2×2×2 k-mesh, 1,821 bands, 600 eV screening cutoff) on 4 vCPUs (Intel Xeon), summing to 7.5 min.", "r²SCAN single point with independent-particle optics, 2 runs (2 atoms, 7×7×7 k-mesh): 2 s (1 k-point for the optics, 7 empty bands) and 7 s (12 empty bands) on 4 vCPUs (Intel Xeon).", "Together these used 30 vCPU-minutes."]}}